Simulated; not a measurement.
{"formula": "Li4Sc3PaS8", "space_group": "R-3m", "property": "band gap", "method": {"name": "HSE06, without phonons or spin–orbit coupling", "program": "dft", "known_error": "In our tests HSE06 left no gap in two magnets that are measured to have one of about 1 eV or more."}, "notes": ["The calculation keeps the crystal's symmetry, so it could miss a gap that needs orbitals or charges to order, or atoms to pair.", "The remaining notes are on the crystal's structure and ground state.", "Few compounds of Pa have been made, so a missing competing phase is likelier than usual.", "A partly filled 5f shell has several states in r²SCAN, and a calculation can end in one that is up to 0.1 eV per atom above the lowest, with another gap and another ranking of the magnetic orders.", "r²SCAN can give a metal moments that are too large, or that the real one lacks, and can choose the wrong order."], "caution": "Some of these results are doubtful; see the notes after them.", "values": {"band_gap_eV": 0.0}, "structure": {"cell": {"a": 7.508, "c": 18.371}, "sites": [["Li", "3a", 0, 0, 0], ["Li", "9e", 0.5, 0, 0], ["Sc", "9d", 0.5, 0, 0.5], ["Pa", "3b", 0, 0, 0.5], ["S", "6c", 0, 0, 0.2461], ["S", "18h", 0.1609, 0.8391, 0.0838]], "relaxed_in": "r²SCAN", "starting_structure": "a calculated one from the Alexandria database"}, "ground_state": {"method": "r²SCAN", "program": "dft", "energy_above_hull_meV_per_atom": 37, "band_gap_eV": 0.0, "band_gap_with_spin_orbit_eV": 0.0, "magnetic_order": "antiferromagnetic"}, "notes_on_the_results": {"notes": ["HSE06's state is the lower of two that were found with the d or f orbitals filled differently, by 9 meV per atom.", "The remaining notes are on the crystal's structure and ground state.", "The ground state's moments on protactinium are the spins alone, without the orbital moments that spin–orbit coupling brings. The real moments on protactinium, and their order, may be quite different, or they may vanish.", "The ground state's Fermi level lies about 0.4 eV above a gap of about 2.1 eV, with 4 electrons between them for every 32 atoms. r²SCAN puts the filled 5f levels of protactinium too high and the empty ones too low, which can close a gap."]}, "run_times": {"this_property": ["HSE06 single point with band energies, 2 runs (32 atoms, 30 k-points, bands at 12 k-points, spin-polarised): 25 to 33 min each on 32 vCPUs (Intel Xeon).", "PBEsol+U single point, 3 runs (32 atoms, 4 k-points, spin-polarised): 26 to 55 s each on 4 vCPUs (Intel Xeon), summing to 2.0 min.", "PBEsol+U single point (32 atoms, 4 k-points, spin-polarised): 61 s on 16 vCPUs (Intel Xeon).", "PBEsol+U search for the lowest filling of the orbitals (32 atoms, 4 k-points, spin-polarised, light settings): 2.7 min on 4 vCPUs (Intel Xeon).", "Together these used 31 vCPU-hours."]}}